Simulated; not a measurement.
{"formula": "NaCl", "space_group": "Fm-3m", "property": "an insulator's gap by GW with its levels iterated, and r²SCAN's screening held", "method": {"name": "evGW₀, starting from the crystal as relaxed in r²SCAN", "program": "VASP 6.6.1; our DFT code", "as_run": ["evGW₀, by VASP on top of our DFT code's G₀W₀, on the structure that r²SCAN relaxed in our DFT code, without spin–orbit coupling or phonons. The levels in G are iterated, while the orbitals and the screening stay r²SCAN's."], "by_quantity": ["band gap, least direct gap: evGW₀"], "in_general": "The quasiparticle levels are put back into the Green's function until they reproduce themselves, while the orbitals and the screening stay r²SCAN's. That suits s and p semiconductors, and fails where r²SCAN's bands are poor. Spin–orbit coupling and phonons are left out. On nine simple solids it missed measured gaps, with phonons' effect removed, by 0.1 eV on average and 0.4 at worst. Our DFT code calculates the first step and VASP the further cycles. Our own scripts extrapolate the first step in plane waves and k-points, add the cycles' change, and interpolate onto denser bands."}, "notes": ["evGW₀, by VASP on top of our DFT code's G₀W₀, on the structure that r²SCAN relaxed in our DFT code, without spin–orbit coupling or phonons. The levels in G are iterated, while the orbitals and the screening stay r²SCAN's.", "Convergence: the first step is our DFT code's, extrapolated in its k-mesh and basis. What the cycles add to it is VASP's, on 64 k-points with the screening cut off at 100 eV. The numerical error is about ±0.08 eV, its largest part from the first step's extrapolations."], "caution": "Some of these results are doubtful; see the notes after them.", "structure": {"cell": {"a": 5.606}, "sites": [["Na", "4a", 0, 0, 0], ["Cl", "4b", 0.5, 0.5, 0.5]], "relaxed_in": "r²SCAN", "starting_structure": "a measured one from the Crystallography Open Database"}, "values": {"band_gap_by_evGW₀_in_eV": 8.99, "least_direct_gap_by_evGW₀_in_eV": 8.99}, "notes_on_the_results": {"notes": ["Band gap by evGW₀: 8.99 eV, direct, at Γ. Other k-points, in another valley or along a flat band, lie so near an edge in energy that whether the gap is direct is too close to tell.", "Between the two edge states r²SCAN gives a gap of 5.97 eV, one step of GW from it gives 8.62 and evGW₀ gives 8.99.", "One step keeps only the share Z of the correction, 0.82 at the top and 0.87 at the bottom, and iterating the levels restores part of the rest."], "on_the_method": {"caveats": ["The numerical error is about ±0.08 eV, its largest part from the first step's extrapolations."], "uncertainty_of_the_calculation": {"band gap": "0.08 eV"}}}, "run_times": {"this_calculation": ["Our DFT code, G₀W₀@r²SCAN quasiparticle energies with their ground state, 6 runs (2 atoms): from 1 s (2×2×2 k-mesh, 108 bands, 100 eV screening cutoff) to 85 s (2×2×2 k-mesh, 1,478 bands, 600 eV screening cutoff) on 4 vCPUs (Intel Xeon), summing to 2.7 min.", "Our DFT code, r²SCAN single point with band energies (2 atoms, 6×6×6 k-mesh, bands at 9 k-points): 3 s on 4 vCPUs (Intel Xeon)."]}}